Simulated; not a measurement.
{"formula": "YScInGa", "space_group": "P4mm", "property": "Bader charges", "method": {"name": "r²SCAN, with Bader's analysis of the density", "program": "our DFT code", "known_error": "In our tests on over 100 crystals, our DFT code's and VASP's mean charges of an element differed by 0.01 e in the median, and by about 0.3 e at most, in perchlorates, where our DFT code's match a calculation with all the electrons."}, "notes": ["A Bader charge is not an oxidation state: in a salt it's usually smaller, and in an alloy it also counts how the atoms share the space.", "Our own script averages the atoms' charges, and gives any maximum of the density on a bond between two like atoms of a non-metal or metalloid to those atoms.", "Electrons between the atoms, as in an electride, count as an atom's unless the density has a maximum there."], "values": {"mean_charges_e": {"Y": 1.38, "Sc": 1.37, "In": -1.27, "Ga": -1.47}, "mean_basin_volumes_Å3": {"Y": 17.8, "Sc": 13.0, "In": 31.4, "Ga": 27.7}}, "structure": {"cell": {"a": 3.529, "c": 7.228}, "sites": [["Y", "1a", 0, 0, 0], ["Sc", "1a", 0, 0, 0.4678], ["In", "1b", 0.5, 0.5, 0.7144], ["Ga", "1b", 0.5, 0.5, 0.2548]], "relaxed_in": "r²SCAN", "starting_structure": "a calculated one from the Alexandria database"}, "ground_state": {"method": "r²SCAN", "program": "our DFT code", "energy_above_hull_meV_per_atom": 86, "magnetic_order": "none"}, "run_times": {"this_property": ["Our DFT code, r²SCAN single point with Bader charges (4 atoms, 2,366 k-points): 24 s on 4 vCPUs (AMD EPYC)."]}}